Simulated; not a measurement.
{"formula": "Ag2GaAlTe4", "space_group": "I-4", "property": "point defect", "of": {"defect": "Si on Ga's site"}, "method": {"name": "HSE06 supercell at one k-point, with the atoms held where r²SCAN+rVV10 left them after a search in PBEsol, and corrected for its size", "program": "VASP 6.6.1, with our DFT code for the band gap and the permittivities, and pydefect 0.10.1 for the correction", "known_error": "Twenty donors' levels were 0.13 eV from measured ones on average, but the eight deeper than 0.1 eV were 0.3 off and the worst 1.2."}, "notes": ["Charges from +1 to −1 were calculated, in a supercell of 48 atoms whose images lie 11.7 Å apart. There, at one mean-value k-point, away from Γ, VASP relaxed nine defect structures with PBEsol, and then, with r²SCAN+rVV10, the best at each charge that the defect held. A relaxation stops, often at its first step in the second functional, once it is predicted to gain under 4 meV more in the first or 8 meV in the second, and that gain is counted. One that runs out of steps may have up to 50 meV left. The size correction (after Kumagai and Oba) uses a static permittivity of 10.6 to 10.8 by axis.", "Only the nearest neighbours are listed, so longer bonds may be left out.", "The remaining notes are on the crystal's structure and ground state.", "r²SCAN+rVV10 puts Cu's and Ag's filled d levels too high, so such a compound's gap is typically 0.6 to 1.1 eV too narrow, and can close.", "With spin–orbit coupling a gap in r²SCAN+rVV10 is usually too narrow, so it needn't be nearer the real one than the gap without."], "structure": {"cell": {"a": 6.339, "c": 12.021}, "sites": [["Ag", "2a", 0, 0, 0], ["Ag", "2c", 0, 0.5, 0.25], ["Ga", "2b", 0, 0, 0.5], ["Al", "2d", 0, 0.5, 0.75], ["Te", "8g", 0.2305, 0.25, 0.6254]], "relaxed_in": "r²SCAN+rVV10", "starting_structure": "a calculated one from the Open Quantum Materials Database"}, "values": {"host_band_gap_eV": 1.64, "stable_charges": [1, -1], "further_charges_may_be_stable": true, "transition_levels": [{"charges": "+1/-1", "above_valence_band_eV": 1.32, "below_conduction_band_eV": 0.32}]}, "ground_state": {"method": "r²SCAN+rVV10", "program": "our DFT code", "energy_above_hull_meV_per_atom": 1, "magnetic_order": "none"}, "notes_on_the_results": {"notes": ["VASP then ran HSE06 on three of the defect's structures and on the perfect cell, with the atoms held. Those are the states that were stable in r²SCAN or might become so, and the hybrid hasn't tested any other charge. The valence-band top is the perfect cell's highest level, moved by r²SCAN's step from its k-point to the true top, and the gap of 1.6 eV is HSE06's by our DFT code. These values leave out spin–orbit coupling, which narrows the ground state's gap by 0.17 eV.", "As the Fermi level rises through the gap, the defect's charge goes from +1 to −1. (+1/−1) lies 1.32 eV above the valence-band top and 0.32 eV below the conduction-band bottom. It takes more than one electron at once, but there the charge 0 lies 0.04 eV higher, so near that a negative U isn't shown.", "Counting from the valence-band top, the study from r²SCAN+rVV10's energies, in the same gap, has (+1/−1) at 1.22 eV.", "At a charge of +1, it has 4 Te at 2.56 Å, where Ga had 4 Te at 2.63 Å. At a charge of −1, it has 3 Te at 2.70 Å, 2 Ag at 2.75 to 3.12 Å and 1 Al at 3.21 Å, where Ga had 4 Te at 2.63 Å (of which 1 Te is now 4.28 Å away), and lies 1.9 Å off the site."]}, "run_times": {"this_property": ["Our DFT code, r²SCAN single point, 2 runs (8 atoms): 11 s (36 k-points) and 14 s (144 k-points) on 4 vCPUs.", "Our DFT code, r²SCAN single point with band energies, 3 runs (8 atoms): from 9 s (75 k-points, bands at 4 k-points) to 19 s (36 k-points, bands at 62 k-points) on 4 vCPUs (AMD EPYC), summing to 39 s.", "Our DFT code, HSE06 single point with band energies (8 atoms, 75 k-points, bands at 4 k-points): 2.1 min on 16 vCPUs (AMD EPYC).", "Our DFT code, r²SCAN DFPT Γ-point phonons, permittivity and Born charges with their ground state (8 atoms, 5×5×5 k-mesh, 7×7×7 k-mesh for the density and further k-points of its own for the field's response): 86 s on 16 vCPUs (AMD EPYC).", "pydefect, finite-size charge corrections, 13 runs: 2 to 3 s each on 4 vCPUs, summing to 27 s.", "Its runs, timed or not, include those on the perfect crystal, and the semilocal search for the defect's structures."]}}